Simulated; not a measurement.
{"formula": "Ac2Pt3GaSi4", "space_group": "P-4m2", "property": "electric field gradients and quadrupole couplings", "method": {"name": "r²SCAN", "program": "dft", "known_error": "These runs use's own PAW data, which differ from the ground state's."}, "notes": ["The gradients are for atoms at rest. Vzz is the tensor's principal value of largest size. A coupling is the size of eQVzz/h, for the isotope's tabulated quadrupole moment Q (Stone, IAEA, INDC(NDS)-0833, 2021). A site's number counts its element's sites in the structure's order.", "Spin–orbit coupling is left out, which can move the gradients at and beside Pt. In our tests it moved some heavy elements' by next to nothing, and Bi's in Bi₂Se₃ by over half."], "caution": "Some of these results are doubtful; see the notes after them.", "values": {"sites": {"Ac": {"Vzz_1e21_V_per_m2": -11.5, "asymmetry": 0.62}, "Pt1": {"Vzz_1e21_V_per_m2": -17.3, "asymmetry": 0.0, "Vzz_axis": "along c"}, "Pt2": {"Vzz_1e21_V_per_m2": -2.03, "asymmetry": 0.58, "Vzz_axis": "along c (towards a neighbouring Si)"}, "Ga": {"Vzz_1e21_V_per_m2": -8.71, "asymmetry": 0.0, "isotope": "69Ga", "quadrupole_coupling_size_MHz": 36.0, "highest_NQR_line_MHz": 18.0}, "Si1": {"Vzz_1e21_V_per_m2": -3.2, "asymmetry": 0.0}, "Si2": {"Vzz_1e21_V_per_m2": -3.3, "asymmetry": 0.0}, "Si3": {"Vzz_1e21_V_per_m2": 1.48, "asymmetry": 0.81}}}, "structure": {"cell": {"a": 4.377, "c": 10.084}, "sites": [["Ac", "2g", 0, 0.5, 0.2529], ["Pt", "1a", 0, 0, 0], ["Pt", "2g", 0, 0.5, 0.6154], ["Ga", "1b", 0.5, 0.5, 0], ["Si", "1c", 0.5, 0.5, 0.5], ["Si", "1d", 0, 0, 0.5], ["Si", "2g", 0, 0.5, 0.8653]], "relaxed_in": "r²SCAN", "starting_structure": "a calculated one from the Alexandria database"}, "ground_state": {"method": "r²SCAN", "program": "dft", "energy_above_hull_meV_per_atom": 0, "magnetic_order": "none"}, "notes_on_the_results": {"notes": ["By Löwdin's projections in the DFT code, Pt1's d orbitals hold 8.96 electrons, and dxy + dx²−y² − (dxz + dyz)/2 − dz² is +0.02, with z along the axis of Vzz; Pt2's d orbitals hold 8.87 electrons, and dxy + dx²−y² − (dxz + dyz)/2 − dz² is −0.07, with z along the axis of Vzz. These counts move charge from anions to cations, so they compare only between sites with like neighbours, and to about 0.03 electron. A positive imbalance makes Vzz more positive, but uneven p orbitals, which aren't counted, often outweigh it.", "The gradient at Pt1 and Pt2 is what is left of large parts that cancel.", "At Ac, Ga, Si1, Si2 and Si3, a coarser mesh of k-points may change the gradient by up to a quarter, or by 0.04 × 10²¹ V/m² where it is small.", "We haven't compared a gradient at Ac, Pt1 and Pt2 with measurement, so the known error doesn't cover it.", "Where the asymmetry is near 1, Vzz's sign and axis say little."]}, "run_times": {"this_property": ["r²SCAN single point with electric field gradients (10 atoms, 2,028 k-points): 2.8 min on 4 vCPUs (Intel Xeon).", "r²SCAN single point with electric field gradients on a coarser k-mesh as a check (10 atoms, 968 k-points): 98 s on 4 vCPUs (Intel Xeon).", "r²SCAN single point (10 atoms, 486 k-points): 60 s on 4 vCPUs (Intel Xeon).", "Together these used 22 vCPU-minutes."]}}